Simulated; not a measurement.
{"formula": "CuHg2AlTe4", "space_group": "Pmn2_1", "property": "phonon spectrum", "method": {"name": "harmonic phonons by finite displacements in r²SCAN+rVV10", "program": "The DFT code for the forces and phonopy 4.13 for the interpolation, with our own scripts for the force constants and sums", "known_error": "In our tests of r²SCAN on insulators without moments, the highest optical frequency at Γ, without any longitudinal shift, was typically 1.3% from the measured one (91 crystals) and the entropy at 298 K 1.2% (62), with nine in ten within about 6 and 4%, but one soft polar mode was 30% too low."}, "notes": ["The force constants are from frozen waves at 8 distinct wavevectors, on a superlattice that is at least 14 Å across.", "The LO–TO splitting is from Born charges and ε∞ found by perturbation theory with r²SCAN.", "The optical frequencies at Γ are without the shift of the longitudinal modes.", "The sums over the modes are given whether or not the crystal survives to each temperature, and leave out anharmonicity and thermal expansion.", "An instability between the calculated wavevectors could be missed, as could a weak one to a uniform strain.", "The Debye temperature is that of a Debye spectrum with the same mean frequency, and can lie far from the usual one, which rests on the sound waves.", "The dispersion's lines are in the reciprocal axes of the conventional cell, and run from Γ up to the wave that doubles the primitive cell. A point with * is interpolated, which is least sure for the lowest branches, and can make a real mode imaginary. At ζ = 0 the longitudinal modes have their shift for that direction.", "Wavevectors q are in the reciprocal axes of the conventional cell.", "The values leave out spin–orbit coupling.", "The remaining notes are on the crystal's structure and ground state.", "The ground state's two gaps alone don't show whether spin–orbit coupling has inverted the bands.", "r²SCAN+rVV10 puts Cu's and Ag's filled d levels too high, so such a compound's gap is typically 0.6 to 1.1 eV too narrow, and can close.", "With spin–orbit coupling a gap in r²SCAN+rVV10 is usually too narrow, unless the bands are inverted, so it needn't be nearer the real one than the gap without."], "values": {"has_imaginary_modes": false, "highest_frequency_cm-1": 316, "optical_frequencies_at_gamma_cm-1": [20, 23, 29, 30, 32, 35, 40, 40, 42, 44, 46, 52, 63, 68, 89, 97, 101, 110, 112, 115, 117, 118, 121, 124, 127, 129, 132, 132, 138, 140, 143, 148, 149, 154, 155, 159, 160, 168, 169, 289, 292, 301, 301, 305, 313], "highest_longitudinal_frequency_at_gamma_cm-1": 316, "frequencies_at_zone_boundary_cm-1": {"q = (0, 1/2, 0)": [20, 20, 22, 22, 25, 28, 30, 34, 36, 38, 38, 44, 44, 56, 63, 63, 64, 77, 101, 103, 105, 111, 114, 117, 120, 121, 128, 129, 133, 135, 136, 140, 140, 142, 143, 143, 151, 156, 160, 160, 168, 170, 292, 294, 303, 304, 310, 313], "q = (0, 0, 1/2)": [21, 21, 23, 23, 25, 25, 35, 35, 36, 36, 41, 41, 42, 42, 63, 63, 81, 81, 106, 106, 110, 110, 110, 110, 120, 120, 128, 128, 136, 136, 138, 138, 143, 143, 144, 144, 153, 153, 158, 158, 168, 168, 295, 295, 305, 305, 313, 313], "q = (0, 1/2, 1/2)": [22, 22, 25, 25, 31, 31, 32, 32, 35, 35, 45, 45, 48, 48, 57, 57, 86, 86, 100, 100, 109, 109, 114, 114, 120, 120, 131, 131, 133, 133, 139, 139, 142, 142, 145, 145, 152, 152, 158, 158, 168, 168, 297, 297, 308, 308, 308, 308], "q = (1/2, 0, 0)": [24, 24, 27, 27, 30, 30, 34, 34, 38, 38, 42, 42, 57, 57, 66, 66, 70, 70, 97, 97, 108, 108, 114, 114, 121, 121, 126, 126, 134, 134, 138, 138, 143, 143, 146, 146, 157, 157, 158, 158, 168, 168, 285, 285, 305, 305, 309, 309], "q = (1/2, 1/2, 0)": [25, 25, 26, 26, 32, 32, 34, 34, 37, 37, 45, 45, 60, 60, 63, 63, 79, 79, 91, 91, 106, 106, 115, 115, 126, 126, 129, 129, 134, 134, 137, 137, 139, 139, 142, 142, 158, 158, 158, 158, 168, 168, 288, 288, 303, 303, 312, 312], "q = (1/2, 0, 1/2)": [25, 25, 27, 27, 33, 33, 34, 34, 38, 38, 42, 42, 61, 61, 62, 62, 87, 87, 92, 92, 109, 109, 110, 110, 126, 126, 129, 129, 135, 135, 138, 138, 142, 142, 142, 142, 156, 156, 157, 157, 168, 168, 289, 289, 308, 308, 309, 309], "q = (1/2, 1/2, 1/2)": [27, 27, 27, 27, 33, 33, 34, 34, 38, 38, 42, 42, 60, 60, 61, 61, 96, 96, 99, 99, 104, 104, 106, 106, 130, 130, 131, 131, 133, 133, 134, 134, 139, 139, 143, 143, 157, 157, 157, 157, 168, 168, 291, 291, 306, 306, 311, 311]}, "dispersion_cm-1": {"(ζ, 0, 0)": {"ζ = 0": [0, 0, 0, 20, 23, 29, 32, 34, 35, 40, 40, 42, 44, 46, 52, 63, 68, 89, 97, 101, 110, 114, 115, 117, 118, 121, 127, 129, 131, 132, 132, 138, 140, 143, 148, 149, 154, 155, 159, 160, 168, 169, 289, 292, 301, 305, 309, 313], "ζ = 1/4*": [14, 14, 24, 26, 28, 28, 31, 35, 38, 40, 42, 44, 49, 53, 54, 62, 68, 87, 91, 105, 108, 110, 115, 115, 120, 121, 126, 128, 133, 134, 134, 138, 140, 143, 147, 148, 155, 156, 159, 159, 168, 169, 287, 289, 302, 306, 309, 310], "ζ = 1/2": [24, 24, 27, 27, 30, 30, 34, 34, 38, 38, 42, 42, 57, 57, 66, 66, 70, 70, 97, 97, 108, 108, 114, 114, 121, 121, 126, 126, 134, 134, 138, 138, 143, 143, 146, 146, 157, 157, 158, 158, 168, 168, 285, 285, 305, 305, 309, 309]}, "(0, ζ, 0)": {"ζ = 0": [0, 0, 0, 20, 23, 29, 30, 32, 35, 40, 41, 42, 44, 46, 52, 63, 68, 93, 97, 102, 110, 112, 115, 117, 118, 121, 124, 127, 131, 132, 134, 138, 140, 143, 149, 149, 154, 155, 159, 160, 169, 169, 289, 298, 301, 301, 305, 316], "ζ = 1/4*": [14, 14, 21, 26, 28, 30, 33, 35, 35, 37, 39, 40, 43, 44, 56, 63, 66, 87, 101, 101, 106, 112, 115, 117, 119, 122, 123, 130, 132, 132, 135, 139, 141, 143, 145, 147, 152, 156, 160, 160, 168, 169, 290, 296, 302, 303, 307, 315], "ζ = 1/2": [20, 20, 22, 22, 25, 28, 30, 34, 36, 38, 38, 44, 44, 56, 63, 63, 64, 77, 101, 103, 105, 111, 114, 117, 120, 121, 128, 129, 133, 135, 136, 140, 140, 142, 143, 143, 151, 156, 160, 160, 168, 170, 292, 294, 303, 304, 310, 313]}, "(0, 0, ζ)": {"ζ = 0": [0, 0, 0, 20, 24, 29, 30, 32, 35, 40, 40, 42, 44, 46, 55, 63, 68, 89, 97, 101, 111, 112, 117, 117, 118, 121, 124, 128, 129, 132, 132, 139, 143, 144, 148, 149, 154, 155, 160, 160, 168, 169, 291, 292, 301, 305, 309, 313], "ζ = 1/4*": [15, 15, 21, 23, 26, 29, 34, 35, 36, 38, 41, 42, 43, 43, 55, 62, 66, 92, 103, 105, 109, 111, 112, 113, 119, 122, 124, 131, 132, 133, 134, 141, 143, 143, 146, 147, 153, 155, 159, 160, 168, 169, 293, 294, 302, 305, 311, 313], "ζ = 1/2": [21, 21, 23, 23, 25, 25, 35, 35, 36, 36, 41, 41, 42, 42, 63, 63, 81, 81, 106, 106, 110, 110, 110, 110, 120, 120, 128, 128, 136, 136, 138, 138, 143, 143, 144, 144, 153, 153, 158, 158, 168, 168, 295, 295, 305, 305, 313, 313]}}, "density_of_states": {"bin_width_cm-1": 20, "percent_of_modes": [1, 20, 9, 5, 4, 11, 16, 16, 4, 0, 0, 0, 0, 0, 4, 8]}, "mean_frequency_cm-1": 121, "mean_frequency_by_element_cm-1": {"Cu": 121, "Hg": 60, "Al": 275, "Te": 112}, "debye_temperature_of_the_mean_frequency_K": 232, "widest_gap_cm-1": 115, "branch_groups": [{"branches": 40, "range_cm-1": [0, 160], "kinetic_energy_percent": {"Te": 56, "Hg": 30, "Cu": 12}}, {"branches": 2, "range_cm-1": [167, 170], "kinetic_energy_percent": {"Cu": 58, "Te": 41}}, {"branches": 6, "range_cm-1": [285, 316], "kinetic_energy_percent": {"Al": 88, "Te": 12}}], "zero_point_energy_meV_per_atom": 22.5, "vibrational_free_energy_meV_per_atom": {"50 K": 20, "100 K": 12, "200 K": -18, "298 K": -60, "600 K": -232, "1000 K": -520}, "vibrational_entropy_J_per_K_mol_atoms": {"50 K": 10.3, "100 K": 21.3, "200 K": 36.1, "298 K": 45.4, "600 K": 62.5, "1000 K": 75.2}, "isochoric_heat_capacity_J_per_K_mol_atoms": {"50 K": 12.4, "100 K": 19.0, "200 K": 22.9, "298 K": 24.0, "600 K": 24.7, "1000 K": 24.9}, "isochoric_specific_heat_at_298_K_J_per_g_K": 0.191, "mean_on_site_force_constant_N_per_m": {"Cu": 63, "Hg": 65, "Al": 129, "Te": 117}, "rms_displacement_along_one_axis_at_298_K_Å": {"Cu": 0.145, "Hg": 0.17, "Al": 0.121, "Te": 0.124}, "rms_displacement_along_one_axis_at_0_K_Å": {"Cu": 0.054, "Hg": 0.046, "Al": 0.055, "Te": 0.041}, "rms_displacement_by_axis_at_298_K_Å": {"Cu": {"a": 0.151, "b": 0.143, "c": 0.141}, "Hg": {"a": 0.172, "b": 0.172, "c": 0.166}, "Al": {"a": 0.123, "b": 0.122, "c": 0.118}, "Te": {"a": 0.127, "b": 0.125, "c": 0.121}}}, "structure": {"cell": {"a": 8.758, "b": 7.67, "c": 7.291}, "sites": [["Cu", "2a", 0, 0.1577, 0], ["Hg", "4b", 0.2475, 0.3282, 0.4918], ["Al", "2a", 0, 0.8324, 0.4999], ["Te", "2a", 0, 0.1446, 0.6475], ["Te", "2a", 0, 0.8524, 0.1398], ["Te", "4b", 0.244, 0.3191, 0.1053]], "relaxed_in": "r²SCAN+rVV10", "starting_structure": "a calculated one from the Alexandria database"}, "ground_state": {"method": "r²SCAN+rVV10", "program": "dft", "energy_above_hull_meV_per_atom": 7, "magnetic_order": "none"}, "notes_on_the_results": {"notes": ["The zone's boundary is listed only where a wave doubles the cell. The softest mode there has 59% of its kinetic energy on Hg and 36% on Te, and moves the atoms mostly along a. Hg moves furthest."]}, "run_times": {"this_property": ["r²SCAN+rVV10 single point, 119 runs: from 32 s (16 atoms, 128 k-points) to 3.3 min (32 atoms, 64 k-points) on 16 vCPUs, summing to 3.1 h.", "r²SCAN DFPT permittivity and Born charges with their ground state (16 atoms, 96 k-points, further k-points of its own for the field's response): 2.9 min on 16 vCPUs (AMD EPYC).", "phonopy, phonon spectrum and thermal properties from given force constants (16 atoms): 4 s on 4 vCPUs (Intel Xeon).", "phonopy, phonon density of states from given force constants (16 atoms): 2 s on 4 vCPUs (Intel Xeon).", "phonopy, phonon dispersion from given force constants (16 atoms): 2 s on 4 vCPUs (Intel Xeon).", "Together these used 50 vCPU-hours."]}}